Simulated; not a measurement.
{"formula": "V3CoNi4", "space_group": "I4/mmm", "property": "magnetic moments under pressure", "method": {"name": "r²SCAN, from cells of slightly less and more volume with the shape and atoms relaxed, at 0 K", "program": "dft", "known_error": "In our tests of r²SCAN on three strongly magnetic metals, the net moment's fall with pressure was within 12% of the measured one in two of them, but three times too small in YFe₂, and in 29 crystals whose d ln m/d ln V was 1 or more, another meta-GGA found no magnetic order in half, and typically differed by a factor of two in the rest."}, "notes": ["The remaining notes are on the crystal's structure and ground state.", "r²SCAN puts the magnetic metals Cr, Fe and Co too low in energy beside many of their compounds, so one that has been made can seem unstable, most of all where that element is among its competing phases.", "r²SCAN can give a metal moments that are too large, or that the real one lacks, and can choose the wrong order."], "values": {"log_moment_slope_with_log_volume": 2.24, "hydrostatic_bulk_modulus_GPa": 219}, "structure": {"cell": {"a": 3.496, "c": 14.782}, "sites": [["V", "2a", 0, 0, 0], ["V", "4e", 0, 0, 0.2529], ["Co", "2b", 0, 0, 0.5], ["Ni", "8g", 0, 0.5, 0.1212]], "relaxed_in": "r²SCAN", "starting_structure": "a calculated one from the Alexandria database"}, "ground_state": {"method": "r²SCAN", "program": "dft", "energy_above_hull_meV_per_atom": 52, "magnetic_order": "ferrimagnetic"}, "notes_on_the_results": {"notes": ["With 2% less and more volume (steps of 0.02 in ln V), and the shape and atoms relaxed, in the same magnetic order, the pressure changes by +4.58 and −4.18 GPa, which is a bulk modulus of 219 GPa. Each 1% of volume changes a by 0.35% and c by 0.30%.", "The integral of the spin density's size, which is 0.52 μB per atom, changes by −4.46% when squeezed and by +4.51% when stretched, so d ln m/d ln V is 2.24. The net moment changes by −0.043 and +0.037 μB per formula unit."]}, "run_times": {"this_property": ["r²SCAN relaxation in a fixed cell, 5 runs (8 atoms, 1,125 k-points, spin-polarised): from 15 s (1 step) to 21 s (3 steps) on 16 vCPUs (AMD EPYC), summing to 91 s."]}}